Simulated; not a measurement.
{"formula": "BeCdSn2As4", "space_group": "I-42m", "property": "Bader charges", "method": {"name": "r²SCAN+rVV10, with Bader's analysis of the density", "program": "our DFT code", "known_error": "In our tests on over 100 crystals, our DFT code's and VASP's mean charges of an element differed by 0.01 e in the median, and by about 0.3 e at most, in perchlorates, where our DFT code's match a calculation with all the electrons."}, "notes": ["A Bader charge is not an oxidation state: in a salt it's usually smaller, and in an alloy it also counts how the atoms share the space.", "Our own script averages the atoms' charges, and gives any maximum of the density on a bond between two like atoms of a non-metal or metalloid to those atoms.", "The values leave out spin–orbit coupling.", "The remaining notes are on the crystal's structure and ground state.", "The ground state's two gaps alone don't show whether spin–orbit coupling has inverted the bands.", "With spin–orbit coupling a gap in r²SCAN+rVV10 is usually too narrow, unless the bands are inverted, so it needn't be nearer the real one than the gap without."], "caution": "The crystal's structure or ground state is in some doubt; see the notes after the results.", "values": {"mean_charges_e": {"Be": 1.57, "Cd": 0.52, "Sn": 0.83, "As": -0.94}, "mean_basin_volumes_Å3": {"Be": 2.7, "Cd": 22.5, "Sn": 24.5, "As": 30.9}}, "structure": {"cell": {"a": 5.879, "c": 11.437}, "sites": [["Be", "2a", 0, 0, 0], ["Cd", "2b", 0, 0, 0.5], ["Sn", "4d", 0, 0.5, 0.25], ["As", "8i", 0.2242, 0.2242, 0.1113]], "relaxed_in": "r²SCAN+rVV10", "starting_structure": "a calculated one from the Alexandria database"}, "ground_state": {"method": "r²SCAN+rVV10", "program": "our DFT code", "energy_above_hull_meV_per_atom": 10, "magnetic_order": "none"}, "notes_on_the_results": {"notes": ["The remaining notes are on the crystal's structure and ground state.", "In r²SCAN+rVV10, a gap as narrow as this crystal's is often half the real one, or less."]}, "run_times": {"this_property": ["Our DFT code, r²SCAN+rVV10 single point with Bader charges (8 atoms, 200 k-points): 26 s on 4 vCPUs (AMD EPYC)."]}}